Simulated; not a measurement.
{"formula": "Mg2NiGe2", "space_group": "C2/m", "property": "plasma frequency and Fermi velocity", "method": {"name": "r²SCAN", "program": "The DFT code and BoltzTraP2 26.3.1", "known_error": "In our tests on 28 metals, its plasma frequencies missed the measured ones by 13% in the median and were mostly too high, most of all in the magnets Fe and FeSn, at 1.7 and 2.6 times the measured."}, "notes": ["BoltzTraP2 interpolated the bands from 907 irreducible k-points. The sums over the Fermi surface are at 300 K, without spin–orbit coupling. The plasma frequency is Drude's, unscreened. All electrons are taken to have one mean free path λ, which isn't calculated. Correlations that make electrons heavier are left out."], "structure": {"cell": {"a": 9.656, "b": 4.084, "c": 9.574, "beta": 117.2}, "sites": [["Mg", "4i", 0.0037, 0, 0.3297], ["Mg", "4i", 0.1877, 0, 0.1096], ["Ni", "4i", 0.2776, 0, 0.6482], ["Ge", "4i", 0.3503, 0, 0.4364], ["Ge", "4i", 0.4788, 0, 0.1211]], "relaxed_in": "r²SCAN", "starting_structure": "a calculated one from the Alexandria database"}, "values": {"plasma_frequency_eV": 4.72, "rms_fermi_velocity_1e5_m_per_s": 6.93, "resistivity_times_mean_free_path_1e-16_ohm_m2": 16.3, "lowest_plasma_frequency_eV": 3.59, "highest_plasma_frequency_eV": 5.68, "resistivity_times_mean_free_path_along_best_axis_1e-16_ohm_m2": 11.9, "resistivity_times_mean_free_path_along_worst_axis_1e-16_ohm_m2": 25.2}, "ground_state": {"method": "r²SCAN", "program": "dft", "energy_above_hull_meV_per_atom": 37, "magnetic_order": "none"}, "notes_on_the_results": {"notes": ["The plasma frequency is 5.68 eV along b, 4.64 at 13° from the normal to the bc plane and 3.59 at 13° from c, with a root mean square of 4.72. On their own k-mesh, these sums have 0.30 states per eV and atom at the Fermi level.", "The resistivity times λ is 11.9 × 10⁻¹⁶ Ω m² along b, 16.6 at 17° from the normal to the bc plane and 25.2 at 17° from c, with a harmonic mean of 16.3."]}, "run_times": {"this_property": ["r²SCAN single point with band energies, 5 runs (10 atoms, 288 k-points): from 11 s (bands at 134 k-points) to 22 s (bands at 907 k-points) on 16 vCPUs (AMD EPYC), summing to 80 s.", "BoltzTraP2, band interpolation and Boltzmann transport, 3 runs (10 atoms, 5 bands): from 5 s (134 irreducible k-points) to 7 s (907 irreducible k-points) on 4 vCPUs (Intel Xeon), summing to 18 s.", "Together these used 23 vCPU-minutes."]}}